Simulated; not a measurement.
{"formula": "KCaCu2Cl6", "space_group": "P-1", "property": "relaxed structure and formation energy", "method": {"name": "r²SCAN+rVV10", "program": "dft"}, "notes": ["The hull is built from a list of measured and predicted phases of these elements, in the same method. Most of those were relaxed by a learned potential and then loosely by DFT, which in a few left the potential's cell as it was.", "In our tests the cohesive energies of 22 transition metals missed by 0.4 eV per atom on average, and a compound carries its elements' errors in proportion.", "The states at the Fermi level are averaged over about 0.1 eV.", "A label such as Cl1 counts that element's sites, in the structure's order.", "The formation energy is relative to bcc K, fcc Ca, fcc Cu and Cl₂ molecules.", "Our list of phases has no other structure of this formula, so none was compared.", "r²SCAN binds monovalent Cu in halides too weakly against divalent Cu and the metal, by 0.3 to 0.5 eV for each Cu atom in our tests against measurement. So it makes the real CuCl, CuBr and CuI unstable, and halides with less Cu too stable.", "Without a U, r²SCAN+rVV10 can turn an insulating oxide or halide with moments into a metal.", "r²SCAN+rVV10 can give a metal moments that are too large, or that the real one lacks, and can choose the wrong order."], "caution": "Some of these results are doubtful; see the notes after them.", "values": {"formation_energy_eV_per_atom": -1.609, "energy_above_hull_meV_per_atom": 83, "cohesive_energy_eV_per_atom": 3.54, "band_gap_eV": 0.0, "states_at_fermi_level_per_eV_per_atom": 0.86, "unenhanced_sommerfeld_coefficient_mJ_per_K2_per_mol_of_atoms": 2.04, "density_g_per_cm3": 2.55, "volume_Å3_per_atom": 27.32, "magnetic_order": "ferromagnetic", "kind_of_order_is_decided_in_this_method": false, "net_moment_μB_per_formula_unit": 1.0, "dimensions_of_bonding": 3, "is_polar": false, "nearest_neighbours_Å": {"Cu–Cl": 2.18, "Ca–Cl": 2.71, "K–Cl": 3.04}, "neighbours": {"K": "6 Cl (2 at 3.04, 2 at 3.05 and 2 at 3.07 Å) [KCl₆ octahedron, angles 82 to 98°]", "Ca": "6 Cl (2 at 2.71, 2 at 2.72 and 2 at 2.73 Å) [CaCl₆ octahedron]", "Cu": "3 Cl (1 at 2.18, 1 at 2.19 and 1 at 2.22 Å) [CuCl₃ trigonal plane]", "Cl1": "1 Cu at 2.22 Å, 1 Ca at 2.72 Å and 1 K at 3.05 Å", "Cl2": "1 Cu at 2.19 Å, 1 Ca at 2.71 Å and 1 K at 3.04 Å", "Cl3": "1 Cu at 2.18 Å, 1 Ca at 2.73 Å and 1 K at 3.07 Å"}, "lowest_mixture_of_other_formulas": [{"formula": "KCaCl3", "space_group": "Cmcm", "share_of_atoms": 0.5, "formation_energy_eV_per_atom": -2.634, "structure_is_by_analogy": true}, {"formula": "Cu3Cl4", "space_group": "I-42m", "share_of_atoms": 0.35, "formation_energy_eV_per_atom": -0.725, "structure_is_from": "OQMD"}, {"formula": "CuCl2", "space_group": "C2/m", "share_of_atoms": 0.15, "formation_energy_eV_per_atom": -0.804, "structure_is_from": "the Materials Project"}], "energy_above_that_mixture_meV_per_atom": 83}, "structure": {"cell": {"a": 6.593, "b": 6.922, "c": 7.647, "alpha": 91.43, "beta": 114.47, "gamma": 116.96}, "sites": [["K", "1a", 0, 0, 0], ["Ca", "1g", 0, 0.5, 0.5], ["Cu", "2i", 0.4931, 0.2305, 0.7131], ["Cl", "2i", 0.188, 0.2701, 0.7348], ["Cl", "2i", 0.1941, 0.4466, 0.2639], ["Cl", "2i", 0.4491, 0.8993, 0.7233]], "relaxed_in": "r²SCAN+rVV10", "before_relaxation": {"source": "a calculated one from the Alexandria database", "space_group": "P-1", "cell": {"a": 6.661, "b": 6.956, "c": 8.205, "alpha": 91.75, "beta": 113.02, "gamma": 117.66}, "sites": [["K", "1a", 0, 0, 0], ["Ca", "1g", 0, 0.5, 0.5], ["Cu", "2i", 0.4834, 0.2306, 0.7124], ["Cl", "2i", 0.1759, 0.27, 0.7272], ["Cl", "2i", 0.203, 0.45, 0.2776], ["Cl", "2i", 0.4412, 0.9002, 0.7302]]}}, "notes_on_the_results": {"notes": ["DFT reaches this structure both by itself and after a learned potential has taken the relaxation's first steps. No distortion of lower symmetry was looked for, except any that an order of spins or orbitals brings, so the crystal may be unstable against one.", "Through its 6 Cl, Ca shares corners with 6 Cu. Through its 3 Cl, Cu shares corners with 3 Ca. That count leaves out K.", "The magnetic order is undecided, since the lowest states are too close to rank with confidence."], "on_the_method": {"known_error": "On compounds with a large volume per atom in our tests, it missed measured formation enthalpies by 0.06 eV per atom and volumes by 1.7% on average. Its competing phases and elements may have used any of our builds. Put on one zero, their energies agreed within 0.13 meV per atom in nine of ten, but about one magnetic run in fifty ended in another state."}}, "run_times": {"relaxation_and_ground_state": ["The learned potential PET-MAD, first guess at the structure, which DFT may not use (10 atoms): 14 s on 4 vCPUs (AMD EPYC).", "r²SCAN+rVV10 single point, 31 runs: from 7 s (10 atoms, 48 k-points, spin-polarised) to 96 s (20 atoms, 168 k-points, spin-polarised) on 16 vCPUs, summing to 11 min.", "r²SCAN+rVV10 relaxation, 4 runs (10 atoms, spin-polarised): from 12 s (60 k-points, 6 steps) to 40 s (168 k-points, 2 steps) on 16 vCPUs, summing to 1.8 min.", "r²SCAN+rVV10 single point with band energies, 2 runs (10 atoms, 336 k-points, spin-polarised): 50 s (bands at 7 k-points) and 58 s (bands at 404 k-points) on 16 vCPUs (Intel Xeon).", "Together these used 3.8 vCPU-hours."]}}